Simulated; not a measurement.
{"formula": "Ag5In2Ga2", "space_group": "C2/m", "property": "electric field gradients and quadrupole couplings", "method": {"name": "r²SCAN", "program": "dft", "known_error": "In our tests on 74 crystals, 83 quadrupole couplings of various elements lay typically 10% from the measured ones, and within 25% four times in five, though small ones can be far off."}, "notes": ["The gradients are for atoms at rest. Vzz is the tensor's principal value of largest size. A coupling is the size of eQVzz/h, for the isotope's tabulated quadrupole moment Q (Stone, IAEA, INDC(NDS)-0833, 2021). A site's number counts its element's sites in the structure's order.", "Spin–orbit coupling is left out, which can move the gradients at and beside In. In our tests it moved some heavy elements' by next to nothing, and Bi's in Bi₂Se₃ by over half."], "caution": "Some of these results are doubtful; see the notes after them.", "structure": {"cell": {"a": 14.322, "b": 4.838, "c": 4.991, "beta": 94.7}, "sites": [["Ag", "2a", 0, 0, 0], ["Ag", "4i", 0.1011, 0, 0.5161], ["Ag", "4i", 0.3011, 0, 0.6384], ["In", "4i", 0.4235, 0, 0.2007], ["Ga", "4i", 0.2045, 0, 0.087]], "relaxed_in": "r²SCAN", "starting_structure": "a calculated one from the Alexandria database"}, "values": {"sites": {"Ag1": {"Vzz_1e21_V_per_m2": -4.78, "asymmetry": 0.3}, "Ag2": {"Vzz_1e21_V_per_m2": -3.61, "asymmetry": 0.2}, "Ag3": {"Vzz_1e21_V_per_m2": 3.06, "asymmetry": 0.9}, "In": {"Vzz_1e21_V_per_m2": 15.6, "asymmetry": 0.03, "isotope": "115In", "quadrupole_coupling_size_MHz": 291, "highest_NQR_line_MHz": 48.5}, "Ga": {"Vzz_1e21_V_per_m2": -6.85, "asymmetry": 0.46, "Vzz_axis": "towards a neighbouring Ag", "isotope": "69Ga", "quadrupole_coupling_size_MHz": 28.3, "highest_NQR_line_MHz": 14.7}}}, "ground_state": {"method": "r²SCAN", "program": "dft", "energy_above_hull_meV_per_atom": 61, "magnetic_order": "none"}, "notes_on_the_results": {"notes": ["By Löwdin's projections, Ga's p orbital along the axis of Vzz holds 0.93 electrons, and the two across it 0.70 each on average. These counts move charge from anions to cations, so they compare only between sites with like neighbours, and to about 0.03 electron. In our tests such counts followed large changes of a gradient, but not always those of about 10%.", "At Ag1, Ag2, Ag3 and In, a coarser mesh of k-points may change the gradient by up to a quarter, or by 0.04 × 10²¹ V/m² where it is small.", "Where the asymmetry is near 1, Vzz's sign and axis say little."]}, "run_times": {"this_property": ["r²SCAN single point with electric field gradients, 2 runs (9 atoms): 25 s (1,200 k-points) and 50 s (2,496 k-points) on 16 vCPUs (AMD EPYC).", "r²SCAN single point (9 atoms, 540 k-points): 8 s on 16 vCPUs (AMD EPYC).", "Together these used 22 vCPU-minutes."]}}